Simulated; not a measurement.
{"formula": "BaP2TeS8", "space_group": "R-3", "property": "orbital make-up of the electronic states", "method": {"name": "r²SCAN, with Löwdin's projections of the states", "program": "our DFT code", "known_error": "In our tests on 61 crystals, our DFT code and VASP agreed within 0.05 eV on a centre and 1 point on a share nine times in ten, but another choice of orbitals often changes a share by 10 to 60% of itself, and typically moves a centre by 0.1 eV, or by 0.3 for an early metal's d and 0.7 for a metal's p."}, "notes": ["Our DFT code projects the states on free atoms' orbitals, made orthogonal by Löwdin's method, and our own script averages over energy, so counts and shares are approximate.", "A shell's centre is the mean energy of the middle 80% of its filled states, over all its element's atoms, and its marks are the means around their 10% and 90% points. Its count includes its share of the bonds, so a formally empty shell has one too.", "Energies are from the valence-band top, and states are counted down to −17 eV. A shell may have gaps between its marks, so its centre is a mean and needn't be a level. Weight in a distant band can pull a mark far out, and the centre too.", "The shares of the highest filled and the lowest empty state are means over any states that are degenerate with them. Those within 0.3 eV can differ, since a flatter band nearby can outweigh that state.", "The rest of the states lies in shells that aren't named, such as most elements' outer s, or in no orbital, as between the atoms. Most metals' empty p shells aren't projected on, so their neighbours' counts and shares take in part of that weight.", "The empty d shell of Ba is projected on for the shares, and not for the counts.", "The d shell of Ba is wide enough to take in part of the neighbours' states, so its weight in the filled states can be too high.", "These states are calculated without spin–orbit coupling, which would split Ba 5p and Te 5p.", "The remaining notes are on the crystal's structure and ground state.", "The gap in r²SCAN is typically 20 to 30% too narrow, by our tests.", "With spin–orbit coupling a gap in r²SCAN is usually too narrow, so it needn't be nearer the real one than the gap without."], "values": {"filled_shells": {"Ba 5p": {"electrons_per_atom": 6.0, "centre_eV": -12.3, "lower_mark_eV": -12.9, "upper_mark_eV": -12.1}, "P 3p": {"electrons_per_atom": 2.8, "centre_eV": null, "lower_mark_eV": null, "upper_mark_eV": -3.6}, "Te 5s": {"electrons_per_atom": 2.0, "centre_eV": -11.44, "lower_mark_eV": -14.2, "upper_mark_eV": -2.7}, "Te 5p": {"electrons_per_atom": 3.0, "centre_eV": null, "lower_mark_eV": null, "upper_mark_eV": -2.2}, "S 3p": {"electrons_per_atom": 4.6, "centre_eV": -2.35, "lower_mark_eV": -6.3, "upper_mark_eV": -0.4}}, "shares_within_0.3_eV_of_the_valence_band_top_percent": {"S 3p": 91, "Te 5s": 3, "Ba 5d": 3, "P 3p": 1, "the rest": 3}, "shares_within_0.3_eV_of_the_conduction_band_bottom_percent": {"S 3p": 38, "Te 5p": 37, "P 3p": 7, "Ba 5d": 3, "the rest": 14}, "shares_of_the_highest_filled_state_percent": {"S 3p": 88, "Te 5s": 5, "Ba 5d": 5, "P 3p": 1, "the rest": 2}, "shares_of_the_lowest_empty_state_percent": {"Te 5p": 37, "S 3p": 36, "P 3p": 8, "Ba 5d": 3, "the rest": 17}}, "structure": {"cell": {"a": 6.047, "c": 26.952}, "sites": [["Ba", "3a", 0, 0, 0], ["P", "6c", 0, 0, 0.2498], ["Te", "3b", 0, 0, 0.5], ["S", "6c", 0, 0, 0.3238], ["S", "18f", 0.0059, 0.3626, 0.5597]], "relaxed_in": "r²SCAN", "starting_structure": "a calculated one from the Alexandria database"}, "ground_state": {"method": "r²SCAN", "program": "our DFT code", "energy_above_hull_meV_per_atom": 85, "magnetic_order": "none"}, "notes_on_the_results": {"notes": ["Part of P 3p lies far down, among the s bands, which pull its lower mark down to −13.1 eV, and can pull its centre too, which comes out at −7.65 eV, so neither is given as a value.", "Part of Te 5p lies far down, among the s bands, which pull its lower mark down to −10.7 eV, and can pull its centre too, which comes out at −5.00 eV, so neither is given as a value.", "The highest energy at which Ba 5p holds most of the states is −11.98 eV, and the next band begins 0.30 eV above that."]}, "run_times": {"this_property": ["Our DFT code, r²SCAN single point with density of states, 2 runs (12 atoms, 5×5×5 k-mesh, 11×11×11 k-mesh for the density of states): 24 to 26 s each on 16 vCPUs (AMD EPYC).", "Of these, the runs added for the analysis of the shells (methods run: r²SCAN) used 6.9 vCPU-minutes.", "Of these, the runs added for the analysis of the band edges (methods run: r²SCAN) used 6.4 vCPU-minutes.", "A calculation may also rest on runs that weren't added for it."]}}